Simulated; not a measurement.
{"formula": "Cu2InAlSe4", "space_group": "I-42m", "property": "self-trapping of a carrier as a small polaron", "of": {"carrier": "hole"}, "method": {"name": "r²SCAN supercell at one k-point, searched from several distortions in PBEsol, with the carrier's self-interaction avoided by taking its energy from an orbital of the distorted, neutral cell and its forces from a run with a twentieth of it", "program": "VASP 6.6.1, with our DFT code for the permittivities", "known_error": "In 34 cases in oxides and halides, of which only three were free holes, it agreed with measurement on whether a carrier traps itself."}, "notes": ["A starting distortion around a single atom was calculated for Cu and Se, and for no other element.", "The remaining notes are on the crystal's structure and ground state.", "r²SCAN puts Cu's and Ag's filled d levels too high, so such a compound's gap is typically 0.6 to 1.1 eV too narrow, and can close."], "caution": "Some of these results are doubtful; see the notes after them.", "structure": {"cell": {"a": 5.694, "c": 11.354}, "sites": [["Cu", "4d", 0, 0.5, 0.25], ["In", "2a", 0, 0, 0], ["Al", "2b", 0, 0, 0.5], ["Se", "8i", 0.2341, 0.2341, 0.3673]], "relaxed_in": "r²SCAN", "starting_structure": "a calculated one from the Alexandria database"}, "values": {"trapping_energy_eV": 0.0}, "ground_state": {"method": "r²SCAN", "program": "our DFT code", "energy_above_hull_meV_per_atom": 5, "magnetic_order": "none"}, "notes_on_the_results": {"notes": ["The supercell has 48 atoms, and its images lie 10.6 Å apart. In that cell, at one mean-value k-point, away from Γ, VASP relaxed five starting distortions with PBEsol, in which none bound the hole, and then the likeliest of them with r²SCAN. In r²SCAN, at that k-point, the undistorted cell's highest filled orbital is 66% on Cu and 33% on Se, counting only what lies within spheres about the atoms.", "No self-trapped hole was found. From the likeliest starting structure it spread too far to count as localised in both functionals, even when the forces that it exerts on the atoms were artificially increased. So the trapping energy is given as 0. A large polaron, wider than the cell, isn't ruled out.", "Another form of this crystal is 1 meV per atom lower, so this one may be unstable to a distortion that this supercell can't hold."]}, "run_times": {"this_property": ["Our DFT code, r²SCAN single point (8 atoms, 75 k-points): 9 s on 4 vCPUs (Intel Xeon).", "Our DFT code, r²SCAN DFPT permittivity and Born charges with their ground state (8 atoms, 75 k-points): 17 min on 4 vCPUs (Intel Xeon).", "Our DFT code, r²SCAN DFPT Γ-point phonons with their ground state (8 atoms, 75 k-points): 16 min on 16 vCPUs (Intel Xeon)."]}}